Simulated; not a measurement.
{"formula": "CuSn2As3", "space_group": "Cc", "property": "lattice thermal conductivity", "of": {"temperature_K": 300}, "method": {"name": "the phonons' Boltzmann equation with three-phonon, four-phonon and isotope scattering but none by electrons, and wave-like tunnelling between branches, on forces from r²SCAN+rVV10", "program": "The DFT code, phono3py 4.13 and FourPhonon 1.3, with our own scripts for the force constants", "known_error": "In our test of r²SCAN near 300 K on 44 crystals that are bonded in three dimensions, it lay typically 13% above single crystals' measured values and 50% above polycrystals', and one in ten was off by a factor of 2. None of those was a metal or a magnet, or held hydrogen."}, "notes": ["The conductivity is a mean over directions, for the perfect lattice as it is at 0 K, whether or not that survives to this temperature.", "The force constants were fitted to the forces in 142 randomly displaced supercells, without the long-range forces of Born charges, which need a gap.", "The strongest bonds set the cubic forces' share, which says little of a loosely held atom.", "The carriers' medians are weighted by the heat that each mode carries, and that of the free path needn't be the product of the other two. These medians follow whichever modes still carry the heat, so more scattering can raise them.", "Branches are counted from the lowest at each wavevector.", "The phonons' mesh has 810 wavevectors, and a listed mode's share of the heat is that of all its equivalent wavevectors together. The modes nearest Γ also stand for the longer waves that the mesh misses, so their shares, and those of the lowest frequencies, depend on the mesh.", "Tunnelling between branches is in the conductivity, and is left out of the shares of the heat and of the medians.", "The crystal is taken as perfectly ordered, and any mixing of its elements on one kind of site, as in a solid solution, would usually lower the conductivity, and greatly if their masses differ widely.", "An element's sites are numbered in the order in which the structure lists them.", "The heat capacity and the diffusivity too are the vibrations' alone.", "The supercells' electrons are smeared by 0.2 eV, which weakens any anomaly that comes from the Fermi surface.", "Wavevectors q are in the reciprocal axes of the conventional cell.", "The values leave out spin–orbit coupling."], "caution": "The crystal's structure or ground state is in some doubt; see the notes after the results.", "structure": {"cell": {"a": 7.182, "b": 12.439, "c": 7.197, "beta": 109.65}, "sites": [["Cu", "4a", 0, 0.0806, 0], ["Sn", "4a", 0.0051, 0.2447, 0.5132], ["Sn", "4a", 0.0246, 0.418, 0.0144], ["As", "4a", 0.353, 0.0829, 0.1248], ["As", "4a", 0.3941, 0.2626, 0.623], ["As", "4a", 0.4086, 0.4317, 0.1547]], "relaxed_in": "r²SCAN+rVV10", "starting_structure": "a calculated one from the Alexandria database"}, "values": {"conductivity_W_per_m_K": 12, "conductivity_by_axis_W_per_m_K": {"a": 12, "b": 11, "c": 12}, "isotopically_pure_conductivity_W_per_m_K": 12, "conductivity_in_100_nm_grains_W_per_m_K": 4.9, "conductivity_by_axis_within_one_100_nm_grain_W_per_m_K": {"a": 5.0, "b": 4.7, "c": 5.1}, "frequency_below_which_heat_is_carried_in_100_nm_grains_cm-1": {"50%": 51, "90%": 105}, "percent_of_heat_by_the_lowest_three_branches_in_100_nm_grains": 52, "lattice_thermal_diffusivity_mm2_per_s": 7.6, "isochoric_heat_capacity_MJ_per_m3_K": 1.56, "heat_carriers": {"median_free_path_nm": 180, "median_speed_km_per_s": 2.1, "median_lifetime_ps": 85, "percent_of_heat_capacity_that_carries_half_the_heat": 0.96}, "frequency_below_which_heat_is_carried_cm-1": {"50%": 36, "90%": 80}, "percent_of_heat_by_frequency_cm-1": {"0 to 20": 16, "20 to 40": 40, "40 to 60": 26, "60 to 80": 7, "80 to 100": 4, "100 to 120": 3, "over 120": 2}, "percent_of_heat_by_branch": {"1": 29, "2": 25, "3": 21, "4": 5, "5": 3, "6": 1, "7 to 36": 15}, "modes_that_carry_the_most_heat": [{"branch": 3, "at": "q = (1/9, 1/5, 0)", "equivalent_wavevectors": 4, "frequency_cm-1": 32, "speed_km_per_s": 4.1, "lifetime_ps": 150, "percent_of_heat": 2.3}, {"branch": 3, "at": "q = (0, 1/5, 0)", "equivalent_wavevectors": 2, "frequency_cm-1": 24, "speed_km_per_s": 4.3, "lifetime_ps": 210, "percent_of_heat": 2.1}, {"branch": 3, "at": "q = (1/9, 0, 0)", "equivalent_wavevectors": 2, "frequency_cm-1": 25, "speed_km_per_s": 4.5, "lifetime_ps": 200, "percent_of_heat": 2.0}, {"branch": 3, "at": "q = (1/9, 0, −1/9)", "equivalent_wavevectors": 2, "frequency_cm-1": 25, "speed_km_per_s": 4.0, "lifetime_ps": 230, "percent_of_heat": 2.0}, {"branch": 3, "at": "q = (0, 1/5, 1/9)", "equivalent_wavevectors": 4, "frequency_cm-1": 32, "speed_km_per_s": 4.1, "lifetime_ps": 130, "percent_of_heat": 1.9}, {"branch": 3, "at": "q = (1/9, 1/5, −1/9)", "equivalent_wavevectors": 4, "frequency_cm-1": 36, "speed_km_per_s": 4.3, "lifetime_ps": 95, "percent_of_heat": 1.6}, {"branch": 3, "at": "q = (0, 0, 1/9)", "equivalent_wavevectors": 2, "frequency_cm-1": 25, "speed_km_per_s": 4.5, "lifetime_ps": 150, "percent_of_heat": 1.6}, {"branch": 1, "at": "q = (0, 1/5, 1/9)", "equivalent_wavevectors": 4, "frequency_cm-1": 16, "speed_km_per_s": 2.4, "lifetime_ps": 290, "percent_of_heat": 1.6}], "heat_capacity_weighted_anharmonic_linewidth_percent_of_frequency": 1.2, "cubic_forces_at_classical_thermal_displacements_percent_of_harmonic": 19, "four_phonon_percent_of_heat_carrying_phonons_scattering": 12, "tunnelling_percent_of_conductivity": 1}, "ground_state": {"method": "r²SCAN+rVV10", "program": "dft", "energy_above_hull_meV_per_atom": 0, "magnetic_order": "none"}, "notes_on_the_results": {"notes": ["In r²SCAN+rVV10 the crystal has no gap, or one of under 0.1 eV. Heat that electrons carry, which is most of a good metal's, is left out, and so is their scattering of phonons. In our test, InAs, InSb and black phosphorus, whose calculated gaps are under 0.1 eV, came within 13% of their measured conductivities. Cu, TiC and θ-TaN came within 15% of the lattice's part in published calculations that have that scattering, but W was 4 times as high. Al was about 2 to 3.5 times as high as published even without it. TiN, HfN, TaC and NbC, which were checked for their high values, were 4 to 9 times as high as published lattice parts.", "The conductivity would be 14% higher without four-phonon scattering, and unchanged in the relaxation-time approximation.", "Our own correction for the longest sound waves, which phono3py's mesh samples poorly, gives 12% of the conductivity.", "The grains' walls are taken to scatter every phonon. The conductivity in grains includes 0.17 W/(m K) of tunnelling, which was calculated again with the walls' scattering added to the modes' widths. The values by axis within one grain include tunnelling.", "By the fitted force constants, the lowest optical mode at Γ is 45 cm⁻¹, moving the atoms mostly along a, with 50% of its kinetic energy on Sn (27% on Sn2 and 24% on Sn1) and 41% on As (17% on As3 and 12% on As2); and the lowest mode of the waves that double the cell, at q = (0, 0, 1/2), is 37 cm⁻¹, with 46% of its kinetic energy on Sn (23% on Sn1 and 23% on Sn2), 41% on As (14% on As3 and 14% on As2) and 13% on Cu. Under 40 cm⁻¹ the fit can be off by tens of cm⁻¹, and can hide a weak instability. A mode can be low because its atoms are heavy, so these shares needn't show which atom is held most loosely.", "A separate calculation of its harmonic spectrum, by frozen waves, found no imaginary mode at its own wavevectors.", "The remaining notes are on the crystal's structure and ground state.", "The ground state's bands, in r²SCAN+rVV10, touch or overlap only slightly, and that functional can close a real gap."]}, "run_times": {"this_property": ["Drawing of randomly displaced supercells: 2 s on 4 vCPUs (AMD EPYC).", "r²SCAN+rVV10 single point, 146 runs: from 12 s (36 atoms, 16 k-points) to 2.0 min (60 atoms, 16 k-points) on 16 vCPUs, summing to 1.9 h.", "phono3py and FourPhonon, phonon Boltzmann transport with three-phonon scattering and randomly sampled four-phonon processes, after a fit of force constants to given forces (12 atoms, 810 three-phonon q-points): 9.2 min on 16 vCPUs (AMD EPYC).", "Together these used 32 vCPU-hours."]}}